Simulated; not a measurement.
{"formula": "SrZr4N6", "space_group": "Cmcm", "property": "elastic stiffness", "method": {"name": "r²SCAN, from the stresses under strains of about 1% with the atoms relaxed, at 0 K", "program": "dft", "known_error": "In our tests of r²SCAN on semiconductors and insulators without moments, the bulk modulus was typically 6% from the measured one (167 crystals), and the shear modulus 4%, mostly too high (57)."}, "notes": ["The constants are the independent ones, in Voigt's notation, with x along a and y in the plane of a and b.", "The first three moduli are a polycrystal's, as Hill's means of Reuss's and Voigt's bounds, and they give the sound speeds and the Debye temperature. The hydrostatic bulk modulus is a single crystal's, in the limit of zero pressure. The minimum conductivity is Cahill's estimate of what vibrations alone would carry in the same solid fully disordered, at high temperature, and isn't the crystal's.", "An elastically stable crystal can still have unstable vibrations."], "values": {"bulk_modulus_GPa": 186, "shear_modulus_GPa": 107, "young_modulus_GPa": 269, "poisson_ratio": 0.26, "elastically_stable": true, "elastic_constants_GPa": {"C11": 419, "C12": 86.7, "C13": 99.5, "C22": 376, "C23": 127, "C33": 269, "C44": 118, "C55": 82.9, "C66": 98.3}, "density_g_per_cm3": 6.03, "hydrostatic_bulk_modulus_GPa": 184, "bulk_modulus_bounds_GPa": [184, 188], "shear_modulus_bounds_GPa": [104, 110], "universal_anisotropy_index": 0.31, "bulk_over_shear_modulus": 1.74, "young_moduli_along_x_y_z_GPa": [377, 312, 213], "linear_compressibilities_along_x_y_z_per_TPa": [1.49, 1.48, 2.47], "longitudinal_sound_speed_km_per_s": 7.37, "transverse_sound_speed_km_per_s": 4.21, "mean_sound_speed_km_per_s": 4.68, "debye_temperature_K": 586, "minimum_lattice_thermal_conductivity_W_per_m_K": 1.6}, "structure": {"cell": {"a": 3.245, "b": 10.804, "c": 16.854}, "sites": [["Sr", "4c", 0, 0.1529, 0.25], ["Zr", "8f", 0, 0.1016, 0.6388], ["Zr", "8f", 0, 0.3683, 0.5473], ["N", "4a", 0, 0, 0], ["N", "4c", 0, 0.8281, 0.25], ["N", "8f", 0, 0.2645, 0.0793], ["N", "8f", 0, 0.4739, 0.6499]], "relaxed_in": "r²SCAN", "starting_structure": "a calculated one from the Alexandria database"}, "ground_state": {"method": "r²SCAN", "program": "dft", "energy_above_hull_meV_per_atom": 0, "magnetic_order": "none"}, "notes_on_the_results": {"notes": ["The remaining notes are on the crystal's structure and ground state.", "At its size, the gap in r²SCAN is typically 20 to 40% too narrow, by our tests, and can be under half the real one."]}, "run_times": {"this_property": ["r²SCAN relaxation in a fixed cell for the elastic constants, 7 runs (22 atoms, 216 k-points): from 15 s (1 step) to 52 s (5 steps) on 16 vCPUs (AMD EPYC), summing to 4.2 min."]}}